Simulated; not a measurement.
{"formula": "Ag2Co3(P2O7)2", "space_group": "P-1", "property": "altermagnetism and spin splitting", "method": {"name": "r²SCAN+U (U = 2.3 eV on Co)", "program": "dft", "known_error": "Its classing of a given order agreed with a second analysis for all 137 antiferromagnets in our tests, so it is as sure as the calculated order and structure."}, "notes": ["These values belong to the calculated collinear order, which may well not be the real one, and another order would have others.", "The remaining notes are on the crystal's structure and ground state.", "In our tests on oxides, the gap in r²SCAN with a U missed measured ones by 0.5 eV on average, and was about as often too wide as too narrow.", "r²SCAN+U can choose the wrong magnetic order, or give one to a crystal that really has none."], "caution": "The crystal's structure or ground state is in some doubt; see the notes after the results.", "structure": {"cell": {"a": 5.326, "b": 6.421, "c": 16.422, "alpha": 81.02, "beta": 81.14, "gamma": 72.78}, "sites": [["Ag", "2i", 0.1067, 0.2689, 0.4767], ["Ag", "2i", 0.4052, 0.7309, 0.6315], ["Co", "2i", 0.0263, 0.6393, 0.3011], ["Co", "2i", 0.2015, 0.2824, 0.0872], ["Co", "2i", 0.2336, 0.9581, 0.841], ["P", "2i", 0.1791, 0.1031, 0.2793], ["P", "2i", 0.2932, 0.7818, 0.0418], ["P", "2i", 0.3622, 0.4261, 0.8248], ["P", "2i", 0.4217, 0.761, 0.4138], ["O", "2i", 0.0175, 0.0239, 0.727], ["O", "2i", 0.0397, 0.3073, 0.3226], ["O", "2i", 0.1192, 0.9855, 0.0809], ["O", "2i", 0.1588, 0.6029, 0.0499], ["O", "2i", 0.1742, 0.6494, 0.8438], ["O", "2i", 0.2134, 0.2849, 0.7959], ["O", "2i", 0.2816, 0.3463, 0.593], ["O", "2i", 0.2605, 0.613, 0.3977], ["O", "2i", 0.3066, 0.8678, 0.4927], ["O", "2i", 0.351, 0.1411, 0.1988], ["O", "2i", 0.3957, 0.5519, 0.2317], ["O", "2i", 0.3957, 0.9577, 0.3383], ["O", "2i", 0.4098, 0.8417, 0.9531], ["O", "2i", 0.4427, 0.3009, 0.9131]], "relaxed_in": "r²SCAN+U (U = 2.3 eV on Co)", "starting_structure": "a measured one from the Crystallography Open Database"}, "values": {"is_altermagnet": false, "largest_spin_moment_within_a_sphere_μB": 2.65}, "ground_state": {"method": "r²SCAN+U", "program": "dft", "energy_above_hull_meV_per_atom": 0, "magnetic_order": "antiferromagnetic", "kind_of_order_is_decided_in_this_method": false}, "notes_on_the_results": {"notes": ["In the calculated order, spins are parallel out to 3.26 Å, and opposed in all of the Co1–Co3 pairs at 3.32 Å and in all of the Co2–Co2 pairs at 4.06 Å. An element's sites are numbered as they come in the structure. The real crystal's pattern can be another.", "It isn't an altermagnet, since an inversion takes one spin's atoms to the other's, which makes the two spins' bands the same at every k-point. None of the orders that were searched is one.", "The remaining notes are on the crystal's structure and ground state.", "The magnetic order is undecided, since the lowest states are too close to rank with confidence."]}}